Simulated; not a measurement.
{"step": "Ta(CH3)3Cl2* → Ta(CH2)(CH3)2Cl2* + H*", "covered_by": "Si*, 18 in the cell, or 11.8 a nm²", "face": "TaSi₂(10-12)", "about": "Part of a network of reactions for the thermal atomic layer deposition of TaSi2 on itself. The slab was cut from the crystal at rev-vdW-DF2's lattice (a = 4.800, c = 6.586 Å), and is 7.6 Å thick, with its lowest 52% of atoms held and Si outermost. In rev-vdW-DF2 it had the lowest surface energy of 24 endings of 6 low-index faces that aren't polar, each in its smallest cell, at chemical potentials midway between those of the film's equilibria with its two neighbouring solids. In rev-vdW-DF2's tests of this slab with Cl, CO and an adatom, a finer k-mesh than the energies' moved an energy of adsorption by up to 0.009 eV (0.6%), a wider cell (where the site was the same) by 0.01 eV (0.7%), and more held layers by 0.06 eV (3.8%), where the percentages are of those energies' mean size.", "method": "Plane-wave PAW DFT in our DFT code. rev-vdW-DF2 made the structures and vibrations, from starts that learned potentials proposed, and r²SCAN+rVV10, optB88-vdW and RPBE are single points on those structures. optB88-vdW is close kin to rev-vdW-DF2, so their agreement shows little. RPBE has no dispersion, so it binds large fragments too weakly, to the slab and to each other. A star marks what is adsorbed. Energies are electronic, with no zero-point energy unless they say so. PET-MAD ran with D3 dispersion. The slab is Ta27Si60, with its lowest 45 atoms held, in a cell of 1.53 nm² by 27.5 Å, with a dipole correction. Its k-mesh is 2×2 shifted for structures and 3×3 shifted for energies, which are extrapolated from a Gaussian smearing of 0.2 eV. Each energy had a search for lower electronic states. rev-vdW-DF2's also tested for a magnet, and the other methods have spin only where it found one. In a bond or a structure the slab's atoms are marked (s) and the layer's (l), and z is from the slab's highest atom under the layer alone. Atoms count as bonded within 1.22 times the sum of their covalent radii plus 0.1 Å, and hollows of different stacking aren't told apart. Wavenumbers are with the slab held still, so by the reduced mass the stretch of a bond to one of its atoms is too low, by up to about half where that atom is much the lighter. The layer is held still too, so the stretch of a heavy atom's bond to one of its light atoms can be several times too low. The layer serves as the surface. Its atoms stay near their places in the lowest arrangement found in which all touch the slab, and none of the slab's moves by over about 1.8 Å. Each energy is taken against that layer alone. Whatever the equation names is added to the whole layer. Whether such a layer would form, or last at a process's temperature, isn't tested here. Each reactant and product is at its lowest found, in a cell of its own with the whole layer.", "the_layer_alone_in_rev-vdW-DF2": {"copies_by_their_bonds": {"Si to 1 Si and 1 Ta": 5, "Si to 3 Si and 1 Ta": 4, "Si to 2 Si and 2 Ta": 4, "Si to 1 Si": 2, "Si to 4 Si and 2 Ta": 1, "Si to 1 Si and 2 Ta": 1, "no bond to the slab": 1}, "contacts_of_bonding_length_between_copies": {"Si–Si": 20}, "it_rebuilds_the_face": "It moves atoms of the slab by up to about 1.6 Å."}, "search": "The learned potential PET-MAD began 18 scans and 40 guesses with the bonds half made, and refined the lowest. DFT tried 1 of its lowest paths, and a lower one may exist. Moves between sites are taken to be faster than the step.", "known_errors": ["Against 15 barriers of small molecules on Ru, Rh, Ir and NiAl, derived from measurements (three are those of functionals that match molecular beams, one of them RPBE), the mean absolute error was 0.41 eV (46% of the mean size) in rev-vdW-DF2, 0.50 (55%) in r²SCAN+rVV10, 0.35 (39%) in optB88-vdW and 0.16 (18%) in RPBE. On average rev-vdW-DF2 put the 7 from the gas 0.56 eV (77%) too low, the 5 splittings on the surface 0.29 eV (31%) too low and the 3 recombinations 0.28 eV (22%) too high. In rev-vdW-DF2, 29 differences between them of over 0.2 eV (0.87 on average) were 58% off, and 86% had the right sign. So rev-vdW-DF2 missed our pass mark (0.2 eV and 25%, with differences under 50% off and 85% right in sign). RPBE met it. Trends between faces are barely tested. No measured case had a halogen, a precursor or a large ligand, or was on Mo or a silicide.", "In all 26 whole reactions that were checked against tabulated enthalpies (of metal halides, carbonyls and RuO₄), all four methods put the way from the gaseous precursor to the film too far uphill, by a mean 1.6 to 1.9 eV a molecule (47% to 57% of the mean size). Their spread doesn't show this error, and how it's shared among the steps is unknown.", "That check is of clean faces. Among spectators only two values were checked, water's binding among O on Ru and CO's barrier to burning among O on Rh (with 0.44 of a layer, against the measured 0.5), and the mean absolute error was 0.18 eV (20% of the mean size) in rev-vdW-DF2, 0.33 (37%) in r²SCAN+rVV10, 0.18 (21%) in optB88-vdW and 0.27 (30%) in RPBE. These are too few for a pass.", "A lower arrangement may exist. A fragment that is no step's reactant has seldom had such a start.", "Of 161 random states and tops on covered faces, a search twice as long from another seed found one lower by over 0.1 eV for 29 (18%), by 1.12 eV at most, and only a higher one for 25. It found one for 1 of the 2 that had none.", "In 14 random cases with no spin in the narrower cells, VASP's r²SCAN+rVV10 gave the saddles' heights over their two ends within 0.008 eV of this program's on average (1.0% of their mean size), and 0.04 eV at worst."], "outcome": "On the lowest proposed path DFT couldn't converge this step's saddle, so the barrier is only an estimate, which may be too high or too low. The top is no stationary point: DFT relaxed it with its reacting coordinates held where PET-MAD's path was highest, and with springs on any other bond within the adsorbate that was about to part. ", "top_above_the_reactants_eV": {"clean": {"rev-vdW-DF2": 0.52, "r²SCAN+rVV10": 0.57, "optB88-vdW": 0.53, "RPBE": 0.55}}, "top_above_the_free_molecule_eV": {"clean": {"rev-vdW-DF2": -0.72, "r²SCAN+rVV10": -0.69, "optB88-vdW": -0.55, "RPBE": 1.43}}, "in_rev-vdW-DF2": {"apart": {"Ta(CH3)3Cl2*": "Ta to 1 Si", "H*": "H to 1 Si"}, "at_the_top": {"bonds_to_the_slab_Å": {"Ta1–Si(l)": [2.6, 2.74, 3.17], "C2–Si(l)": [1.94], "H5–Si(l)": [1.71], "Cl15–Si(l)": [2.17]}, "own_bonds_Å": {"Ta1–C2": 2.34, "Ta1–C6": 2.17, "Ta1–C10": 2.19, "Ta1–Cl14": 2.33, "Ta1–Cl15": 2.88}, "bader_charge_e": -1.11, "bader_charges_e": {"Ta1": 1.96, "C2": -1.02, "C6": -0.43, "C10": -0.44, "Cl14": -0.55, "Cl15": -0.71}, "work_function_eV": {"the_layer_alone": 4.92, "with_it": 4.97}, "wavenumbers_cm-1": "1183i 29 48 68 84 88 95 125 146 183 197 204 231 235 277 289 335 367 460 490 511 548 565 613 636 664 678 708 1053 1151 1163 1190 1300 1352 1362 1371 1374 2881 2899 2921 2951 2971 2981 2981 3019"}}, "notes": ["In RPBE the reactant lies above the free molecule at this structure, so barriers and rates from that state mean little there."], "notes_on_the_results": {"doubts": ["The top moves an atom of the slab or the layer by 0.83 Å, so it doesn't simply lie on the face as that was cut."]}, "run_times": ["a search for a fragment's layers with the learned potential PET-MAD (120 atoms): 3,167 s on 16 vCPUs (AMD EPYC).", "anneals by molecular dynamics, and relaxations with a learned potential, and not DFT (105 atoms): 94 s on one shared H100.", "relaxations with a learned potential, and not DFT (105 atoms): 2 s on one shared H100.", "rev-vdW-DF2 relaxation of a slab in our DFT code, 5 runs (105 atoms): 73 to 184 s each on 16 vCPUs (AMD EPYC).", "rev-vdW-DF2 single point on a slab in our DFT code, with a search for lower electronic states, 4 runs (105 to 120 atoms): 32 to 613 s each on 16 vCPUs (AMD EPYC, Intel Xeon).", "a search for a fragment's poses with the learned potential PET-MAD (120 atoms): 1,586 s on 16 vCPUs (Intel Xeon).", "a search for a step's saddles with the learned potential PET-MAD (120 atoms): 2,429 s on 16 vCPUs (AMD EPYC).", "rev-vdW-DF2 search for a saddle and its ends in our DFT code, with the learned potential PET-MAD choosing the steps (120 atoms): 5,206 s on 16 vCPUs (Intel Xeon).", "r²SCAN+rVV10 single point on a slab in our DFT code, with a search for lower electronic states, 2 runs (105 to 120 atoms): 299 to 628 s each on 16 vCPUs (AMD EPYC, Intel Xeon).", "optB88-vdW single point on a slab in our DFT code, with a search for lower electronic states, 2 runs (105 to 120 atoms): 74 to 160 s each on 16 vCPUs (AMD EPYC, Intel Xeon).", "RPBE single point on a slab in our DFT code, with a search for lower electronic states, 2 runs (105 to 120 atoms): 79 to 111 s each on 16 vCPUs (AMD EPYC, Intel Xeon).", "rev-vdW-DF2 force constants of an adsorbate by finite differences in our DFT code, 3 runs (120 atoms): 1,112 to 2,415 s each on 16 vCPUs (Intel Xeon)."]}